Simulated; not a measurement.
{"step": "ZrF4* + AlCl3* → AlCl3F* + ZrF3*", "face": "D0₂₃-ZrAl₃(110)", "about": "Part of a network of reactions for the thermal atomic layer deposition of ZrAl3 on itself. The slab was cut from the crystal at rev-vdW-DF2's lattice (a = 4.007, c = 17.296 Å), and is 8.6 Å thick, with its lowest 57% of atoms held and Al outermost. In rev-vdW-DF2 it had the lowest surface energy of 26 endings of 5 low-index faces that aren't polar, each in its smallest cell, at chemical potentials midway between those of the film's equilibria with its two neighbouring solids. In rev-vdW-DF2's tests of this slab with Cl, CO and an adatom, a finer k-mesh than the energies' moved an energy of adsorption by up to 0.03 eV (1.9%), a wider cell (where the site was the same) by 0.01 eV (0.7%), and more held layers by 0.05 eV (3.6%), where the percentages are of those energies' mean size. The film is taken to be this form of the crystal, though it may grow in another, or be amorphous.", "method": "Plane-wave PAW DFT in our DFT code. rev-vdW-DF2 made the structures and vibrations, from starts that learned potentials proposed, and r²SCAN+rVV10, optB88-vdW and RPBE are single points on those structures. optB88-vdW is close kin to rev-vdW-DF2, so their agreement shows little, and RPBE has no dispersion, so it binds large fragments too weakly. A star marks what is adsorbed. Each fragment is alone in its cell on a clean face, where a film that grows is crowded and rough. Energies are electronic, with no zero-point energy unless they say so. The slab is Al66Zr18, with its lowest 48 atoms held, in a cell of 1.47 nm² by 25 Å, with a dipole correction. Its k-mesh is 2×2 shifted for structures and 3×3 shifted for energies, which are extrapolated from a Gaussian smearing of 0.2 eV. Each energy had a search for lower electronic states. rev-vdW-DF2's also tested for a magnet, and the other methods have spin only where it found one. Wavenumbers are with the slab held still, so by the reduced mass the stretch of a bond to one of its atoms is too low, by up to about half where that atom is much the lighter. Reactants and products are each at their lowest found, and apart, from runs that aren't among those timed here. For a metal complex that any cycle doses, a whole silane, H2, O2, O3 and N2O, that is only among the forms in which it lands from the gas. Atoms count as bonded within 1.22 times the sum of their covalent radii plus 0.1 Å, and hollows of different stacking aren't told apart.", "search": "The learned potential PET-MAD began 18 scans and 40 guesses with the bonds half made, and refined the lowest, which it also tried at 24 other places. Another learned potential climbed from 32 copies of the lowest tops. DFT tried 2 of the lowest paths, and a lower one may exist. Moves between sites and conformers are taken to be faster than the step. One calculator jumped between all these structures, which is the likely cause of any warning on its trajectory's energy.", "known_errors": ["Against 15 barriers of small molecules on Ru, Rh, Ir and NiAl, derived from measurements (three are those of functionals that match molecular beams, one of them RPBE), the mean absolute error was 0.41 eV (46% of the mean size) in rev-vdW-DF2, 0.50 (55%) in r²SCAN+rVV10, 0.35 (39%) in optB88-vdW and 0.16 (18%) in RPBE. On average rev-vdW-DF2 put the 7 from the gas 0.56 eV (77%) too low, the 5 splittings on the surface 0.29 eV (31%) too low and the 3 recombinations 0.28 eV (22%) too high. In rev-vdW-DF2, 29 differences between them of over 0.2 eV (0.87 on average) were 58% off, and 86% had the right sign. So rev-vdW-DF2 missed our pass mark (0.2 eV and 25%, with differences under 50% off and 85% right in sign). RPBE met it. Trends between faces are barely tested. No measured case had a halogen, a precursor or a large ligand, or was on Mo or a silicide.", "In all 26 whole reactions that were checked against tabulated enthalpies (of metal halides, carbonyls and RuO₄), all four methods put the way from the gaseous precursor to the film too far uphill, by a mean 1.6 to 1.9 eV a molecule (47% to 57% of the mean size). Their spread doesn't show this error, and how it's shared among the steps is unknown.", "A random 162 steps were searched again on PET-MAD alone, about three times as hard and from another seed. In rev-vdW-DF2 its top was over 0.1 eV lower (about 14% of a typical barrier) in 24, and that much higher in 11. Only 10 of the lower ones were converged saddles that lead to the products, and those were at most 0.5 eV lower.", "As a test of the program alone, VASP made r²SCAN+rVV10 single points on the same structures for 1099 steps of smaller fragments without spin. Its barriers differed from our DFT code's by a mean 0.004 eV (0.6% of their mean size), and by at most 0.03."], "outcome": "The top is a saddle that was converged on DFT's forces, with a negative curvature along its mode. DFT relaxations from its two sides gave the structures before and after it. Those could stop at 0.05 eV/Å, so either may be a shelf and no true minimum.", "top_above_the_reactants_eV": {"rev-vdW-DF2": 1.23, "r²SCAN+rVV10": 1.26, "optB88-vdW": 1.25, "RPBE": 1.21, "range": "0.05 eV, 4% of their mean size (0.03 eV without RPBE)"}, "reaction_energy_eV": {"rev-vdW-DF2": 0.91, "r²SCAN+rVV10": 0.94, "optB88-vdW": 0.92, "RPBE": 0.82, "range": "0.12 eV, 13% of their mean size (0.03 eV without RPBE)", "signs": "agree"}, "rates": {"about": "By transition-state theory, at kT/h over the highest in free energy of the top and the two sides, with no tunnelling, diffusion or count of equivalent paths. Where two fragments meet, a constant is per site, and is to be multiplied by both coverages. The adsorbate's atoms vibrate harmonically on a rigid slab, with imaginary modes and those under 50 cm⁻¹ raised to that, which understates the entropy of what is loosely bound.", "°C": [200, 300, 400], "forward": {"rev-vdW-DF2_zero_point_change_to_the_top_eV": -0.02, "rev-vdW-DF2_prefactor_over_the_top_at_300_°C_per_s": "1.1e+13", "log10_rate_constant_per_s": {"rev-vdW-DF2": [0.2, 2.4, 4.1], "r²SCAN+rVV10": [-0.2, 2.2, 3.8], "optB88-vdW": [0.0, 2.3, 3.9], "RPBE": [0.4, 2.6, 4.2], "range": [0.6, 0.4, 0.4], "range_without_RPBE": [0.4, 0.2, 0.3]}}, "backward": {"rev-vdW-DF2_zero_point_change_to_the_top_eV": -0.02, "rev-vdW-DF2_prefactor_over_the_top_at_300_°C_per_s": "7.1e+12", "log10_rate_constant_per_s": {"rev-vdW-DF2": [9.6, 10.2, 10.7], "r²SCAN+rVV10": [9.6, 10.2, 10.6], "optB88-vdW": [9.5, 10.2, 10.6], "RPBE": [8.9, 9.6, 10.1], "range": [0.7, 0.6, 0.6], "range_without_RPBE": [0.1, 0.0, 0.1]}}}, "in_rev-vdW-DF2": {"apart": {"ZrF4*": "Zr to 4 Al and 1 Zr; F to 1 Al (×4)", "AlCl3*": "Al to 4 Al and 1 Zr; Cl to 1 Al (×2)", "AlCl3F*": "Al to 4 Al and 1 Zr; Cl to 1 Al (×3); F to 1 Al", "ZrF3*": "Zr to 5 Al; F to 1 Al (×2)"}, "along_the_path": {"before": {"eV_against_the_top_on_the_structures_mesh": -0.6, "parting_Zr1–F2_Å": 2.15, "forming_F2–Al6_Å": 3.27, "bonded": "Zr to 5 Al; F to 1 Al (×3); Al to 4 Al and 1 Zr; Cl to 1 Al (×3)"}, "top": {"eV_against_the_top_on_the_structures_mesh": 0.0, "parting_Zr1–F2_Å": 2.94, "forming_F2–Al6_Å": 2.07, "bonded": "Zr to 5 Al; F to 1 Al (×3); Al to 4 Al and 1 Zr; Cl to 1 Al (×3)"}, "after": {"eV_against_the_top_on_the_structures_mesh": -0.02, "parting_Zr1–F2_Å": 3.25, "forming_F2–Al6_Å": 1.9, "bonded": "Zr to 5 Al; F to 1 Al (×3); Al to 4 Al and 1 Zr; Cl to 1 Al (×3)"}}, "at_the_top": {"bonds_to_the_slab_Å": {"Zr1–Al(s)": [2.88, 2.93, 3.07, 3.12, 3.16], "F2–Al(s)": [1.86], "F3–Al(s)": [1.92], "F5–Al(s)": [1.91], "Al6–Al(s)": [2.83, 2.9, 3.02, 3.1], "Al6–Zr(s)": [2.89], "Cl7–Al(s)": [2.33], "Cl8–Al(s)": [2.4], "Cl9–Al(s)": [2.52]}, "own_bonds_Å": {"Zr1–F3": 2.09, "Zr1–F4": 1.91, "Zr1–F5": 2.1, "F2–Al6": 2.07, "Al6–Cl7": 2.46, "Al6–Cl8": 2.35, "Al6–Cl9": 2.29}, "bader_charge_e": -2.47, "bader_charges_e": {"Zr1": 1.93, "F2": -0.95, "F3": -0.85, "F4": -0.67, "F5": -0.85, "Al6": 1.46, "Cl7": -0.85, "Cl8": -0.84, "Cl9": -0.84}, "work_function_eV": {"clean": 4.21, "with_it": 4.67}, "d_band_centre_of_the_bonded_atoms_when_clean_eV": 1.24, "largest_move_of_a_slab_atom_Å": 0.26, "wavenumbers_cm-1": "101i 64 71 73 81 84 90 104 120 133 139 152 156 158 177 179 206 235 246 264 280 306 368 391 409 414 625", "structure_Å": "Zr1 0.00 0.00 1.48; F2 1.08 -2.73 1.72; F3 -0.19 2.07 1.65; F4 -1.16 -0.73 2.81; F5 2.07 -0.04 1.83; Al6 1.22 -4.77 1.39; Cl7 1.34 -7.12 2.11; Cl8 -0.90 -4.70 2.41; Cl9 3.35 -4.63 2.21; Al(s) 0.18 0.15 -1.39; Al(s) 0.68 -2.40 -0.06; Al(s) 2.70 -0.26 0.04; Al(s) -0.45 2.66 -0.17; Al(s) -2.46 0.65 -0.33; Zr(s) 1.13 -4.80 -1.50; Al(s) -1.34 -4.40 0.07; Al(s) 3.75 -5.28 -0.18; Al(s) 1.72 -7.40 -0.18"}}, "run_times": ["a search for a fragment's poses with the learned potential PET-MAD (89 atoms): 820 s on 16 vCPUs (AMD EPYC).", "a search for a step's saddles with the learned potential PET-MAD (93 atoms): 2,532 s on 16 vCPUs (Intel Xeon).", "rev-vdW-DF2 search for a saddle and its ends in our DFT code, with the learned potential PET-MAD choosing the steps (93 atoms): 1,315 s on 16 vCPUs (Intel Xeon).", "rev-vdW-DF2 relaxation of a slab in our DFT code (84 atoms): 34 s on 16 vCPUs (Intel Xeon).", "rev-vdW-DF2 single point on a slab in our DFT code, with a search for lower electronic states, 3 runs (84 to 93 atoms): 63 to 272 s each on 16 vCPUs (AMD EPYC, Intel Xeon).", "r²SCAN+rVV10 single point on a slab in our DFT code, with a search for lower electronic states, 2 runs (84 to 93 atoms): 99 to 157 s each on 16 vCPUs (AMD EPYC).", "optB88-vdW single point on a slab in our DFT code, with a search for lower electronic states, 2 runs (84 to 93 atoms): 38 to 56 s each on 16 vCPUs (AMD EPYC).", "RPBE single point on a slab in our DFT code, with a search for lower electronic states, 2 runs (84 to 93 atoms): 31 to 37 s each on 16 vCPUs (AMD EPYC).", "searches for saddles and their ends with a learned potential, and not DFT (93 atoms): 44 s on one shared H100.", "rev-vdW-DF2 force constants of an adsorbate by finite differences in our DFT code, 2 runs (93 atoms): 326 to 380 s each on 16 vCPUs (AMD EPYC, Intel Xeon)."]}